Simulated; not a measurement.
{"formula": "TaNiZn", "space_group": "P-62m", "property": "orbital make-up of the electronic states", "method": {"name": "r²SCAN, with Löwdin's projections of the states", "program": "our DFT code", "known_error": "In our tests on 61 crystals, our DFT code and VASP agreed within 0.05 eV on a centre and 1 point on a share nine times in ten, but another choice of orbitals often changes a share by 10 to 60% of itself, and typically moves a centre by 0.1 eV, or by 0.3 for an early metal's d and 0.7 for a metal's p."}, "notes": ["Our DFT code projects the states on free atoms' orbitals, made orthogonal by Löwdin's method, and our own script averages over energy, so counts and shares are approximate.", "A shell's centre is the mean energy of the middle 80% of its filled states, over all its element's atoms, and its marks are the means around their 10% and 90% points. Its count includes its share of the bonds, so a formally empty shell has one too.", "In our tests against measurement (in arXiv:1505.05245 and arXiv:2007.11150), r²SCAN put the d states of Zn and Cd 1.6 to 3.2 eV too high.", "Energies are from the Fermi level, and states are counted down to −12 eV, or −17 for Ta 5d and Zn 3d. A shell may have gaps between its marks, so its centre is a mean and needn't be a level. Weight in a distant band can pull a mark far out, and the centre too.", "Densities of states are of both spins, and are converged to about 5%, except beside narrow peaks and in dips. Those at the Fermi level are averaged over about 0.1 eV, so beside a steep edge they take in its tail.", "The rest of the states lies in shells that aren't named, such as most elements' outer s, or in no orbital, as between the atoms. Most metals' empty p shells aren't projected on, so their neighbours' counts and shares take in part of that weight.", "These states are calculated without spin–orbit coupling, which would split Ta 5d."], "structure": {"cell": {"a": 7.142, "c": 2.787}, "sites": [["Ta", "3f", 0.3754, 0, 0], ["Ni", "1a", 0, 0, 0], ["Ni", "2d", "1/3", "2/3", 0.5], ["Zn", "3g", 0.7124, 0, 0.5]], "relaxed_in": "r²SCAN", "starting_structure": "a calculated one from the Alexandria database"}, "values": {"filled_shells": {"Ta 5d": {"electrons_per_atom": 4.4, "centre_eV": -2.65, "lower_mark_eV": -5.9, "upper_mark_eV": -0.6}, "Ni 3d": {"electrons_per_atom": 8.8, "centre_eV": -2.42, "lower_mark_eV": -3.7, "upper_mark_eV": -1.2}, "Zn 3d": {"electrons_per_atom": 9.9, "centre_eV": -7.57, "lower_mark_eV": -7.9, "upper_mark_eV": -7.1}}, "states_at_the_fermi_level_per_eV_per_atom": 0.45, "mean_states_per_eV_per_atom_in_ranges_from_the_fermi_level": {"−1.5 to 0 eV": 0.7, "−0.3 to 0 eV": 0.45, "0 to 0.3 eV": 0.52, "0 to 1.5 eV": 0.55}, "shares_at_the_fermi_level_percent": {"Ta 5d": 46, "Ni 3d": 37, "Zn 3d": 1, "the rest": 16}, "states_at_the_fermi_level_per_eV_per_atom_of_its_element": {"Ta 5d": 0.63, "Ni 3d": 0.5, "Zn 3d": 0.011}}, "ground_state": {"method": "r²SCAN", "program": "our DFT code", "energy_above_hull_meV_per_atom": 49, "magnetic_order": "none"}, "notes_on_the_results": {"notes": ["Within 1.5 eV of the Fermi level the density of states, per eV and atom and averaged over about 0.1 eV, is highest (1.01) at −0.90 eV. Within 1.5 eV of the Fermi level it is lowest (0.42) at +0.45 eV."]}, "run_times": {"this_property": ["Our DFT code, r²SCAN single point with density of states (9 atoms, 468 k-points, 2,783-point k-mesh for the density of states): 26 s on 16 vCPUs (AMD EPYC)."]}}